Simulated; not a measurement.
{"formula": "La4Y3In4", "space_group": "Immm", "property": "optical response and colour of a metal", "method": {"name": "r²SCAN", "program": "dft", "known_error": "In our tests on 21 metals, its reflectance near 633 nm missed the measured one by 4 percentage points in the median, but by 19 to 28 in copper, TiN and AuAl₂, and in an earlier test by 38 in VN."}, "notes": ["The spectrum is that of independent particles, without local fields or spin–orbit coupling. The free electrons' damping isn't calculated, but taken as 0.1 eV. The transitions between bands are smeared by 0.1 eV, and their lifetimes, which would smooth peaks and dips, are left out.", "A reflectance is a flat surface's at normal incidence, and the colour is that of its mirror reflection in daylight. They and ε are means over polarisations. The film is free-standing and has that mean ε, and the sunlight is AM1.5G. The sphere is far smaller than the wavelength, and a value for a range is a mean over photon energy.", "r²SCAN misplaces the f levels of La, so the transitions from or to them are unreliable.", "The lowest plasmon is taken as the first energy at which ε₁ rises through zero with an ε₂ under 2, or under 5 if that zero is sharp. The strongest peak of energy loss can lie far higher. Over 8 eV ε₁ often grazes zero, so the plasmon can be many eV wide, and another zero could have counted. Its energy hasn't been tested against measurement."], "structure": {"cell": {"a": 3.618, "b": 9.592, "c": 19.864}, "sites": [["La", "8l", 0, 0.3355, 0.3368], ["Y", "2a", 0, 0, 0], ["Y", "4j", 0.5, 0, 0.4109], ["In", "4h", 0, 0.2228, 0.5], ["In", "4i", 0, 0, 0.282]], "relaxed_in": "r²SCAN", "starting_structure": "a calculated one from the Alexandria database"}, "values": {"unscreened_plasma_energy_of_free_electrons_eV": 2.72, "least_unscreened_plasma_energy_over_polarisations_eV": 1.44, "polarisation_of_plasmon_and_onset": "along a", "lowest_plasmon_eV": 11.55, "interband_onset_eV": null, "reflectance_percent": {"450 nm": 56, "550 nm": 58, "633 nm": 58, "650 nm": 58}, "permittivity_at_633_nm": {"ε1": -3.3, "ε2": 20}, "interband_ε2": {"0.5 eV": 58, "0.75 eV": 38, "1 eV": 31, "1.25 eV": 30, "1.5 eV": 26, "2 eV": 20, "3 eV": 9.1, "5 eV": 5.9}, "plasmonic_quality_−ε1/ε2_at_633_nm": 0.16, "colour_CIELAB": {"L*": 80, "a*": 0, "b*": 2, "C*": 2}, "sunlight_absorbed_by_an_opaque_piece_percent": 41, "daylight_through_a_10_nm_film_percent": 26, "width_of_hyperbolic_range_eV": 0.0, "absorption_of_a_small_sphere_in_water_um2_per_um3": {"400 to 700 nm": 20, "700 to 1350 nm": 5.1}, "mean_interband_ε2_from_800_to_2500_nm": 35}, "ground_state": {"method": "r²SCAN", "program": "dft", "energy_above_hull_meV_per_atom": 79, "magnetic_order": "none"}, "notes_on_the_results": {"notes": ["The free electrons' plasma energy is 2.72 eV (4.0 along a, 2.0 along b and 1.4 along c). The plasmon is given for light polarised along a, where the crystal conducts best. With the transitions between bands, the lowest plasmon lies at 11.55 eV, where that polarisation's ε₁ rises through zero and ε₂, with the free electrons' part, is 0.36.", "For light polarised along a, the ε₂ of the transitions between bands is already over 1 at 0.3 eV, the lowest energy that is looked at, so no onset is given. A clear window, in which it stays under 1 just above the plasmon, is looked for only where the plasmon lies under 5 eV.", "The absorption of a small sphere of it in water has no strong, clear peak between 0.5 and 5 eV, but rises to 82 μm² per μm³ by 5 eV. The sphere's plasmon needs ε₁ near −3.5 and a small ε₂.", "From 0.3 eV, the lowest energy that is looked at, to 1.95 eV, ε₁ is negative for one polarisation and positive for another, and that is the widest of several such stretches. But to count as hyperbolic it has to be larger in size than ε₂ in both, and no such range is 0.05 eV wide. Within that stretch it comes nearest at 0.40 eV, where ε is −92 + 94i along a, −16 + 81i along b and 29 + 66i along c."]}, "run_times": {"this_property": ["r²SCAN single point with independent-particle optics (11 atoms, 192 k-points, 96-point k-mesh for the optics, 223 bands, k·p interpolation between the k-points): 3.3 min on 4 vCPUs (AMD EPYC)."]}}